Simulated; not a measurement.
{"formula": "BaMoAsO6", "space_group": "P312", "property": "effective masses", "method": {"name": "r²SCAN+U without spin–orbit coupling or phonons, as the bare bands' conductivity masses, averaged over each edge's carriers at 300 K", "program": "The DFT code and BoltzTraP2 26.3.1"}, "notes": ["A carrier's mass is the harmonic mean over directions.", "The distance to the next band is the least at one k-point, among the states within 0.1 eV of the edge.", "The masses are averaged over magnetic domains.", "The moments are held in their order, which a real crystal may have lost at 300 K. Another order, even of nearly the same energy, can halve or double a heavy mass.", "These masses can depend strongly on the U, and with the same U two codes differed by a quarter in one of our tests. Real carriers in such a crystal may hop as small polarons, which are left out.", "The remaining notes are on the crystal's structure and ground state.", "The gap in r²SCAN+U may be too narrow, but a U on Mo or W can also open a gap in a crystal that is really a metal.", "r²SCAN+U can choose the wrong magnetic order, or give one to a crystal that really has none.", "A U can give moments to a compound with one d electron that really has none, as it does the metal SrVO₃, and VO₂, whose ions really pair."], "caution": "Some of these results are doubtful; see the notes after them.", "values": {"electron_mass_mₑ": 7.2, "electron_masses_by_direction_mₑ": {"in the ab plane": 5.2, "along c": 35}, "electron_density_of_states_mass_mₑ": 11, "effective_density_of_conduction_states_at_300_K_per_cm3": 8.6e+20, "distance_to_the_next_conduction_band_of_its_spin_eV": 0.08, "hole_mass_mₑ": 4.1, "hole_masses_by_direction_mₑ": {"in the ab plane": 3.0, "along c": 20}, "hole_density_of_states_mass_mₑ": 4.8, "effective_density_of_valence_states_at_300_K_per_cm3": 2.6e+20, "distance_to_the_next_valence_band_of_its_spin_eV": 1.44}, "structure": {"cell": {"a": 5.158, "c": 5.677}, "sites": [["Ba", "1a", 0, 0, 0], ["Mo", "1d", "1/3", "2/3", 0.5], ["As", "1f", "2/3", "1/3", 0.5], ["O", "6l", 0.4106, 0.0175, 0.3107]], "relaxed_in": "r²SCAN+U (U = 2.7 eV on Mo)", "starting_structure": "a calculated one from the Alexandria database"}, "ground_state": {"method": "r²SCAN+U", "program": "dft", "energy_above_hull_meV_per_atom": 54, "magnetic_order": "antiferromagnetic"}, "notes_on_the_results": {"notes": ["The magnetic cell is twice as large as the crystal's primitive cell. That folds the bands, so the next band can be the same one, brought from another wavevector."], "on_the_method": {"known_error": "We have no test on magnets or on bands as narrow as its electrons' and holes', whose masses depend strongly on the functional and the U, and whose real carriers often hop as small polarons."}}, "run_times": {"this_property": ["r²SCAN+U single point with band energies, 4 runs (18 atoms, 256 k-points, spin-polarised): from 50 s (bands at 78 k-points) to 88 s (bands at 320 k-points) on 16 vCPUs (AMD EPYC), summing to 5.1 min.", "BoltzTraP2, band interpolation and Boltzmann transport (18 atoms, 8 bands, 331 irreducible k-points): 4 s on 4 vCPUs (AMD EPYC).", "Together these used 82 vCPU-minutes."]}}